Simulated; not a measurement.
{"step": "CoH(PF3)4* → CoH(PF3)3* + PF3*", "face": "Co(0001)", "about": "Part of a network of reactions for the thermal atomic layer deposition of Co on itself. The slab was cut from the crystal at rev-vdW-DF2's lattice (a = 2.478, c = 4.003 Å), and is 6.0 Å thick, with its lowest 50% of atoms held. It's a magnet in rev-vdW-DF2, with up to 1.7 μB on an atom, and the learned potentials that proposed its structures take no spin. In rev-vdW-DF2's tests of this slab with Cl, CO and an adatom, a finer k-mesh than the energies' moved an energy of adsorption by up to 0.02 eV (1.2%), a wider cell (where the site was the same) by 0.01 eV (0.7%), and more held layers by 0.02 eV (0.9%), where the percentages are of those energies' mean size. r²SCAN+rVV10 makes the clean slab a stronger magnet than rev-vdW-DF2 does (1.80 μB an atom against 1.67), and can stand apart on it: counted from CH₄ and H₂, it puts a C atom 0.67 eV higher, against at most 0.13 on the pure metals without spin.", "method": "Plane-wave PAW DFT in our DFT code. rev-vdW-DF2 made the structures and vibrations, from starts that learned potentials proposed, and r²SCAN+rVV10, optB88-vdW and RPBE are single points on those structures. optB88-vdW is close kin to rev-vdW-DF2, so their agreement shows little, and RPBE has no dispersion, so it binds large fragments too weakly. A star marks what is adsorbed. Each fragment is alone in its cell on a clean face, where a film that grows is crowded and rough. Energies are electronic, with no zero-point energy unless they say so. The slab is Co100, with its lowest 50 atoms held, in a cell of 1.33 nm² by 27.5 Å, with a dipole correction. Its k-mesh is 2×2 shifted for structures and 2×2 shifted for energies, which are extrapolated from a Gaussian smearing of 0.2 eV. Each energy had a search for lower electronic states. rev-vdW-DF2's also tested for a magnet, and the other methods have spin only where it found one. Wavenumbers are with the slab held still, so by the reduced mass the stretch of a bond to one of its atoms is too low, by up to about half where that atom is much the lighter. Reactants and products are each at their lowest found, and apart, from runs that aren't among those timed here. For a metal complex that any cycle doses, a whole silane, H2, O2, O3 and N2O, that is only among the forms in which it lands from the gas. Free molecules and solids were relaxed in rev-vdW-DF2 too, in cells and meshes of their own, and each method has one cutoff for them and the slab. Atoms count as bonded within 1.22 times the sum of their covalent radii plus 0.1 Å, and hollows of different stacking aren't told apart.", "search": "The learned potential PET-MAD began 18 scans and 40 guesses with the bonds half made, and refined the lowest, which it also tried at 24 other places. Another learned potential climbed from 32 copies of the lowest tops. DFT tried 3 of the lowest paths, and a lower one may exist. Moves between sites and conformers are taken to be faster than the step. One calculator jumped between all these structures, which is the likely cause of any warning on its trajectory's energy.", "known_errors": ["Against 15 barriers of small molecules on Ru, Rh, Ir and NiAl, derived from measurements (three are those of functionals that match molecular beams, one of them RPBE), the mean absolute error was 0.41 eV (46% of the mean size) in rev-vdW-DF2, 0.50 (55%) in r²SCAN+rVV10, 0.35 (39%) in optB88-vdW and 0.16 (18%) in RPBE. On average rev-vdW-DF2 put the 7 from the gas 0.56 eV (77%) too low, the 5 splittings on the surface 0.29 eV (31%) too low and the 3 recombinations 0.28 eV (22%) too high. In rev-vdW-DF2, 29 differences between them of over 0.2 eV (0.87 on average) were 58% off, and 86% had the right sign. So rev-vdW-DF2 missed our pass mark (0.2 eV and 25%, with differences under 50% off and 85% right in sign). RPBE met it. Trends between faces are barely tested. No measured case had a halogen, a precursor or a large ligand, or was on Mo or a silicide.", "In all 26 whole reactions that were checked against tabulated enthalpies (of metal halides, carbonyls and RuO₄), all four methods put the way from the gaseous precursor to the film too far uphill, by a mean 1.6 to 1.9 eV a molecule (47% to 57% of the mean size). Their spread doesn't show this error, and how it's shared among the steps is unknown.", "A random 162 steps were searched again on PET-MAD alone, about three times as hard and from another seed. In rev-vdW-DF2 its top was over 0.1 eV lower (about 14% of a typical barrier) in 24, and that much higher in 11. Only 10 of the lower ones were converged saddles that lead to the products, and those were at most 0.5 eV lower.", "As a test of the program alone, VASP made r²SCAN+rVV10 single points on the same structures for 1099 steps of smaller fragments without spin. Its barriers differed from our DFT code's by a mean 0.004 eV (0.6% of their mean size), and by at most 0.03."], "outcome": "The top is a saddle that was converged on DFT's forces, with a negative curvature along its mode. DFT relaxations from its two sides gave the structures before and after it. Those could stop at 0.05 eV/Å, so either may be a shelf and no true minimum. The saddle's mode hardly changes the reacting Co–P distance, so it's mainly another motion, such as a turn, a slide or an approach to the slab.", "top_above_the_reactants_eV": {"rev-vdW-DF2": 0.56, "r²SCAN+rVV10": 0.53, "optB88-vdW": 0.56, "RPBE": 1.01, "range": "0.48 eV, 72% of their mean size (0.03 eV without RPBE)"}, "top_above_the_free_molecule_eV": {"rev-vdW-DF2": 0.0, "r²SCAN+rVV10": -0.23, "optB88-vdW": -0.22, "RPBE": 1.36, "range": "1.59 eV, 351% of their mean size (0.23 eV without RPBE)", "signs": "differ, but only by RPBE's"}, "reaction_energy_eV": {"rev-vdW-DF2": -2.22, "r²SCAN+rVV10": -2.35, "optB88-vdW": -2.09, "RPBE": -1.17, "range": "1.18 eV, 60% of their mean size (0.26 eV without RPBE)", "signs": "agree"}, "rates": {"about": "By transition-state theory, at kT/h over the highest in free energy of the top and the two sides, with no tunnelling, diffusion or count of equivalent paths. Where two fragments meet, a constant is per site, and is to be multiplied by both coverages. The adsorbate's atoms vibrate harmonically on a rigid slab, with imaginary modes and those under 50 cm⁻¹ raised to that, which understates the entropy of what is loosely bound.", "°C": [200, 300, 400], "forward": {"rev-vdW-DF2_zero_point_change_to_the_top_eV": -0.08, "rev-vdW-DF2_prefactor_over_the_top_at_300_°C_per_s": "7.5e+11", "log10_rate_constant_per_s": {"rev-vdW-DF2": [6.8, 7.7, 8.4], "r²SCAN+rVV10": [7.1, 7.9, 8.6], "optB88-vdW": [6.8, 7.7, 8.4], "RPBE": [2.0, 3.7, 5.0], "range": [5.1, 4.2, 3.6], "range_without_RPBE": [0.3, 0.2, 0.2]}}, "backward": {"rev-vdW-DF2_zero_point_change_to_the_top_eV": -0.03, "rev-vdW-DF2_prefactor_over_the_top_at_300_°C_per_s": "1.4e+12", "log10_rate_constant_per_s": {"rev-vdW-DF2": [-17.2, -12.1, -8.4], "r²SCAN+rVV10": [-18.2, -12.9, -9.2], "optB88-vdW": [-15.8, -10.9, -7.5], "RPBE": [-10.8, -6.8, -4.0], "range": [7.4, 6.1, 5.2], "range_without_RPBE": [2.4, 2.0, 1.7]}}, "from_the_gas": {"about": "Of an ideal gas that is trapped at every collision, and then either leaves or takes this step, on 15 sites a nm².", "collisions_per_site_and_s_at_10_Pa": [4000.0, 3600.0, 3300.0], "log10_chance_per_collision": {"rev-vdW-DF2": [-5.5, -5.4, -5.3], "r²SCAN+rVV10": [-3.0, -3.4, -3.6], "optB88-vdW": [-3.1, -3.4, -3.6], "RPBE": [-20.0, -17.4, -15.5], "range": [17.0, 14.0, 11.9], "range_without_RPBE": [2.5, 2.0, 1.7]}}}, "in_rev-vdW-DF2": {"apart": {"CoH(PF3)4*": "no bond to the slab", "CoH(PF3)3*": "Co to 3 Co; H to 2 Co", "PF3*": "P to 1 Co"}, "along_the_path": {"before": {"eV_against_the_top_on_the_structures_mesh": -0.45, "parting_Co1–P11_Å": 2.06, "bonded": "no bond to the slab"}, "top": {"eV_against_the_top_on_the_structures_mesh": 0.0, "parting_Co1–P11_Å": 2.08, "bonded": "no bond to the slab"}, "after": {"eV_against_the_top_on_the_structures_mesh": -2.34, "parting_Co1–P11_Å": 4.11, "bonded": "Co to 3 Co; P to 3 Co; H to 2 Co"}}, "at_the_top": {"bonds_to_the_slab_Å": "none, and the nearest contact is 1.86 Å", "own_bonds_Å": {"Co1–P3": 2.08, "F2–P3": 1.58, "P3–F4": 1.58, "P3–F5": 1.58, "Co1–P7": 2.09, "F6–P7": 1.58, "P7–F8": 1.58, "P7–F9": 1.58, "Co1–P11": 2.08, "F10–P11": 1.57, "P11–F12": 1.57, "P11–F13": 1.57, "Co1–P15": 2.09, "F14–P15": 1.58, "P15–F16": 1.58, "P15–F17": 1.58, "Co1–H18": 1.65}, "bader_charge_e": -0.2, "bader_charges_e": {"Co1": 0.06, "F2": -0.82, "P3": 2.38, "F4": -0.82, "F5": -0.79, "F6": -0.79, "P7": 2.37, "F8": -0.79, "F9": -0.79, "F10": -0.81, "P11": 2.42, "F12": -0.78, "F13": -0.81, "F14": -0.79, "P15": 2.37, "F16": -0.79, "F17": -0.8}, "work_function_eV": {"clean": 5.22, "with_it": 4.95}, "moment_of_the_cell_μB": {"clean": 165.6, "with_it": 165.52}, "largest_move_of_a_slab_atom_Å": 0.18, "wavenumbers_cm-1": "27i 11 16 20 20 22 25 46 58 74 75 77 83 89 102 146 169 176 181 195 204 212 216 218 264 300 319 337 339 347 350 353 376 379 382 409 478 488 489 500 536 788 795 800 812 814 818 824 835 841 850 853 875 1114", "structure_Å": "Co1 0.00 0.00 3.62; F2 1.84 2.49 2.77; P3 1.79 1.03 3.38; F4 3.06 0.40 2.69; F5 2.50 1.39 4.75; F6 0.34 -2.83 5.05; P7 0.91 -1.37 4.91; F8 1.01 -1.03 6.45; F9 2.43 -1.75 4.69; F10 -1.75 -2.57 2.86; P11 -1.74 -1.14 3.51; F12 -2.36 -1.55 4.90; F13 -3.05 -0.55 2.87; F14 -0.19 2.59 5.46; P15 -0.97 1.65 4.45; F16 -2.27 1.44 5.32; F17 -1.53 2.78 3.50; H18 -0.09 -0.13 1.98"}}, "notes": ["CoH(PF3)4* is taken as it lands from the gas, with no full bond from its Co to the slab. A form with one may be much lower, and may be the one in which it lands on another face.", "Whatever has over nine atoms other than H is in a wider cell than the rest. Each energy is taken against its own cell's clean slab.", "In RPBE the reactant lies above the free molecule at this structure, so that method's rates here mean little."], "doubts": ["Some of these results are doubtful; see the notes after them."], "notes_on_the_results": {"doubts": ["On PET-MAD the molecule broke as it landed in 23 of 112 tries, so it probably also has a faster way to split than this one."]}, "run_times": ["a search for a fragment's poses with the learned potential PET-MAD (118 atoms): 2,666 s on 16 vCPUs (Intel Xeon).", "a search for a step's saddles with the learned potential PET-MAD (118 atoms): 4,078 s on 16 vCPUs (Intel Xeon).", "rev-vdW-DF2 search for a saddle and its ends in our DFT code, with the learned potential PET-MAD choosing the steps, 2 runs (118 atoms): 8,228 to 19,797 s each on 16 vCPUs (Intel Xeon).", "rev-vdW-DF2 relaxation of a slab in our DFT code (100 atoms): 225 s on 16 vCPUs (AMD EPYC).", "rev-vdW-DF2 single point on a slab in our DFT code, with a search for lower electronic states, 3 runs (100 to 118 atoms): 280 to 750 s each on 16 vCPUs (AMD EPYC, Intel Xeon).", "r²SCAN+rVV10 single point on a slab in our DFT code, with a search for lower electronic states, 2 runs (100 to 118 atoms): 720 to 802 s each on 16 vCPUs (AMD EPYC, Intel Xeon).", "optB88-vdW single point on a slab in our DFT code, with a search for lower electronic states, 2 runs (100 to 118 atoms): 371 to 644 s each on 16 vCPUs (AMD EPYC, Intel Xeon).", "RPBE single point on a slab in our DFT code, with a search for lower electronic states, 2 runs (100 to 118 atoms): 252 to 272 s each on 16 vCPUs (AMD EPYC).", "searches for saddles and their ends with a learned potential, and not DFT (118 atoms): 47 s on one shared H100.", "rev-vdW-DF2 force constants of an adsorbate by finite differences in our DFT code, 3 runs (118 atoms): 2,612 to 4,763 s each on 16 vCPUs (AMD EPYC, Intel Xeon)."]}